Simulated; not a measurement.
{"formula": "BaMoO4", "space_group": "I4_1/a", "property": "how the gap and the moments change with volume and pressure", "method": {"name": "a calculation under pressure, starting from the crystal as relaxed in rev-vdW-DF2", "program": "VASP 6.6.1", "run_in": "rev-vdW-DF2", "as_run": ["VASP calculated the response to pressure, in rev-vdW-DF2."], "in_general": "The crystal is held at 2% less and more volume, or 1% if its gap is narrow, with its shape and atoms relaxed, in the ground state's own method and magnetic order. The gap is that method's own, and not a hybrid's. No slope counts where the two sides differ widely, as when another band edge or spin state takes over. Our DFT code or VASP gives each cell's forces, stress, moments and levels. Our DFT code relaxes the atoms, and our own scripts do so for VASP, whose stress they correct for its cutoff. They also choose the cells and take differences."}, "structure": {"origin_choice": 2, "cell": {"a": 5.605, "c": 12.764}, "sites": [["Ba", "4a", 0, 0.25, 0.125], ["Mo", "4b", 0, 0.25, 0.625], ["O", "16f", 0.122, 0.016, 0.7029]], "relaxed_in": "rev-vdW-DF2", "starting_structure": "a measured one from the Crystallography Open Database"}, "values": {"gap's_slope_with_the_logarithm_of_the_volume_in_eV": -0.14, "gap's_slope_with_pressure_in_meV_per_GPa": 2.3, "least_direct_gap's_slope_with_the_logarithm_of_the_volume_in_eV": -0.14, "growth_of_the_moments_for_1%_more_volume_in_%": null, "bulk_modulus_under_hydrostatic_pressure_in_GPa": 62}, "notes_on_the_results": {"notes": ["VASP calculated the response to pressure, in rev-vdW-DF2.", "Under pressure: with 2% less and more volume (steps of 0.02 in ln V), and the shape and atoms relaxed, the pressure changes by +1.30 and −1.18 GPa, which is a bulk modulus of 61.9 GPa. Each 1% of volume changes a by 0.28% and c by 0.44%.", "The rev-vdW-DF2 gap changes by +4 meV when squeezed and by −2 meV when stretched, so dE/d ln V is −0.14 eV and dE/dP is 2.3 meV per GPa.", "The gap stays direct, so the least direct gap has the same slope."]}, "run_times": {"this_calculation": ["The learned potential PET-OMat, finite-difference Hessian to precondition DFT's relaxation, 7 runs (12 atoms): 8 to 11 s each on 4 vCPUs (AMD EPYC), summing to 66 s.", "VASP, rev-vdW-DF2 relaxation in a fixed cell, 7 runs (12 atoms, 200 k-points): from 2.6 min (2 steps) to 5.9 min (3 steps) on 16 vCPUs (AMD EPYC), summing to 25 min.", "VASP, rev-vdW-DF2 single point with band energies, 3 runs (12 atoms, 4×4×4 k-mesh): from 83 s (bands at 24 k-points) to 2.0 min (bands at 44 k-points) on 16 vCPUs, summing to 5.2 min.", "Together these used 8.2 vCPU-hours."]}}